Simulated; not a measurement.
{"material": "amorphous Zr₀.₈Sr₀.₂O₁.₈ on monolayer MoS₂", "family": "amorphous insulators on monolayer channels", "design": {"channel": "MoS2", "host": "Zr", "guest": "Sr", "share": 0.2, "nitrogen": 0}, "what": "one cell of amorphous Zr₀.₈Sr₀.₂O₁.₈", "formula": "Sr7Zr28O63", "method": "Quenched from the melt with the learned potential PET-MAD, which also gave the vibrations, and relaxed with its cell in r²SCAN (our DFT code). The gap with vibrations is from one snapshot, so its difference from the gap at rest is noisy. A gap is at Γ. It passes over one filled level for every 20 anions, and up to as many empty ones that are spread over fewer than ten atoms. The optical permittivity is from r²SCAN in VASP.", "check_against_measurements": {"summary": "This method failed its check, against 20 barriers for holes by photoemission on MoS₂ and WS₂ of one or more layers. A change of insulator was 1.31 eV off (root mean square), where 0.5 was allowed and predicting no change gives 1.28. The values were 1.0 eV off, and the worst, one each of TiO₂ and ZnO, 2.5 eV. Three changes of channel on silica were 0.95 eV off, against 0.57. Six conduction edges by internal photoemission were from 0.4 eV too low to 1.4 eV too high. These figures are from before hydrogen was tethered to the anions in the melt. The channel's gap, which the barrier for electrons subtracts, is unchecked, as are the density, the permittivity and the bonds.", "properties": {}}, "caveats": ["By our own rule, a cell is partly crystallised if its cations' strongest Bragg peak is over half a perfect crystal's. Glassy ones have 0.15 to 0.4 of it, and some lie between.", "The hybrid's gaps of these glasses can miss those of real films by about 2 eV either way. Silica's is 9.9 eV against a measured 8.9 (Afanas'ev and Stesmans, 2000)."], "quench_ps": 14.1, "partly_crystallised": false, "density_g_cm3": 4.982, "optical_permittivity_zz": 4.069, "gap_ev": {"r2scan": 4.062, "hse06": 5.139, "dielectric_dependent_pbe0": 5.866, "dielectric_dependent_pbe0_with_vibrations": 5.515}, "cations": {"Sr": {"anions_around": 6.857, "median_bond_angstrom": 2.596}, "Zr": {"anions_around": 6.107, "median_bond_angstrom": 2.104}}, "largest_force_left_ev_angstrom": 0.033, "structure_from_learned_potential": {"lattice_angstrom": [[11.183, 0.0, 0.0], [0.0, 11.183, 0.0], [0.0, 0.0, 11.183]], "sites_fractional": [["Sr", 0.5303, 0.0723, 0.7406], ["Zr", 0.2734, 0.9769, 0.2766], ["Sr", 0.1632, 0.0454, 0.7434], ["Zr", 0.8784, 0.6345, 0.0093], ["Zr", 0.0254, 0.9477, 0.0389], ["O", 0.4861, 0.4974, 0.9768], ["O", 0.156, 0.4559, 0.8919], ["Zr", 0.3217, 0.1146, 0.0331], ["O", 0.7319, 0.2418, 0.045], ["O", 0.7449, 0.1467, 0.6114], ["O", 0.7433, 0.4104, 0.6919], ["O", 0.4132, 0.075, 0.372], ["O", 0.1058, 0.3492, 0.3329], ["Zr", 0.4669, 0.8706, 0.9763], ["O", 0.6579, 0.6277, 0.2635], ["O", 0.9455, 0.9652, 0.6391], ["O", 0.8225, 0.6657, 0.8314], ["O", 0.5836, 0.2656, 0.397], ["Zr", 0.8836, 0.8484, 0.774], ["O", 0.2277, 0.8526, 0.6649], ["Zr", 0.304, 0.4973, 0.9851], ["O", 0.0197, 0.4756, 0.6554], ["Sr", 0.9913, 0.1534, 0.2994], ["O", 0.8527, 0.9413, 0.9221], ["Zr", 0.1914, 0.4181, 0.7131], ["O", 0.7633, 0.6581, 0.5927], ["Zr", 0.342, 0.9206, 0.5402], ["Zr", 0.5983, 0.7621, 0.6304], ["O", 0.2972, 0.6727, 0.9117], ["O", 0.4945, 0.7945, 0.8098], ["O", 0.246, 0.5076, 0.1494], ["O", 0.6455, 0.8964, 0.2317], ["O", 0.2331, 0.1433, 0.205], ["O", 0.0456, 0.658, 0.9439], ["O", 0.0654, 0.8843, 0.8611], ["Zr", 0.8562, 0.5521, 0.6973], ["Zr", 0.5232, 0.7723, 0.2926], ["O", 0.9428, 0.5923, 0.4189], ["O", 0.5839, 0.2872, 0.8382], ["O", 0.7992, 0.0971, 0.3951], ["Zr", 0.6039, 0.589, 0.0896], ["O", 0.9236, 0.7906, 0.1007], ["O", 0.1727, 0.6126, 0.4114], ["O", 0.1353, 0.2563, 0.7681], ["Zr", 0.4121, 0.2215, 0.4732], ["Zr", 0.0507, 0.4531, 0.4659], ["Zr", 0.7601, 0.897, 0.0869], ["Zr", 0.7992, 0.986, 0.5366], ["O", 0.5681, 0.5909, 0.7155], ["O", 0.5157, 0.9234, 0.5877], ["Zr", 0.778, 0.6606, 0.4103], ["O", 0.7146, 0.4664, 0.4357], ["O", 0.229, 0.608, 0.6853], ["O", 0.3819, 0.9636, 0.1207], ["O", 0.1427, 0.8953, 0.1661], ["O", 0.8187, 0.2963, 0.2741], ["Zr", 0.5807, 0.3231, 0.0141], ["Zr", 0.3293, 0.5739, 0.485], ["O", 0.4108, 0.7095, 0.5842], ["O", 0.3299, 0.0923, 0.5989], ["O", 0.4689, 0.4523, 0.5269], ["O", 0.037, 0.2868, 0.123], ["O", 0.2283, 0.4117, 0.5366], ["O", 0.1314, 0.0989, 0.9725], ["Sr", 0.0561, 0.7936, 0.5027], ["Zr", 0.2333, 0.3332, 0.2176], ["Zr", 0.5555, 0.4516, 0.3553], ["O", 0.479, 0.1925, 0.0751], ["O", 0.7264, 0.8865, 0.686], ["O", 0.3705, 0.0137, 0.891], ["O", 0.994, 0.7168, 0.6954], ["O", 0.3717, 0.8395, 0.3622], ["O", 0.5093, 0.2466, 0.621], ["O", 0.4367, 0.5986, 0.3412], ["O", 0.3675, 0.3404, 0.3336], ["O", 0.8478, 0.8312, 0.4351], ["O", 0.614, 0.9579, 0.9875], ["Zr", 0.3994, 0.6414, 0.7593], ["Sr", 0.1015, 0.6648, 0.2016], ["Sr", 0.6167, 0.1184, 0.2399], ["Zr", 0.7683, 0.2745, 0.4622], ["O", 0.9271, 0.3438, 0.925], ["O", 0.483, 0.7326, 0.1077], ["O", 0.9362, 0.5288, 0.1431], ["O", 0.5712, 0.4207, 0.1769], ["O", 0.3749, 0.4498, 0.7732], ["O", 0.2741, 0.3055, 0.0243], ["Zr", 0.1367, 0.7249, 0.8067], ["Sr", 0.7966, 0.2267, 0.8103], ["O", 0.6137, 0.7525, 0.4506], ["Zr", 0.8651, 0.3604, 0.1144], ["O", 0.8958, 0.0222, 0.1372], ["Zr", 0.5528, 0.4035, 0.6957], ["Zr", 0.0917, 0.2869, 0.9474], ["O", 0.7151, 0.7258, 0.0376], ["O", 0.9358, 0.3142, 0.4949], ["O", 0.18, 0.9636, 0.4273], ["O", 0.7406, 0.4882, 0.019]]}, "structure_after_r2scan": {"lattice_angstrom": [[11.271, -0.151, -0.36], [-0.151, 10.491, 0.164], [-0.36, 0.164, 11.785]], "sites_fractional": [["Sr", 0.518, 0.0565, 0.7513], ["Zr", 0.2723, 0.97, 0.2745], ["Sr", 0.1784, 0.0392, 0.7526], ["Zr", 0.8625, 0.6297, 0.0036], ["Zr", 0.0213, 0.96, 0.0412], ["O", 0.4798, 0.4938, 0.9882], ["O", 0.1775, 0.4839, 0.8875], ["Zr", 0.3176, 0.1203, 0.0401], ["O", 0.7291, 0.2222, 0.0281], ["O", 0.7716, 0.131, 0.6361], ["O", 0.7428, 0.398, 0.6843], ["O", 0.3747, 0.0881, 0.3937], ["O", 0.0995, 0.3249, 0.3398], ["Zr", 0.4457, 0.864, 0.9734], ["O", 0.6666, 0.6299, 0.2626], ["O", 0.9652, 0.9586, 0.6526], ["O", 0.8227, 0.6583, 0.8309], ["O", 0.5755, 0.2593, 0.3984], ["Zr", 0.8937, 0.8525, 0.7829], ["O", 0.2722, 0.8551, 0.6655], ["Zr", 0.3097, 0.525, 0.0118], ["O", 0.0202, 0.4702, 0.6408], ["Sr", 0.961, 0.1369, 0.3189], ["O", 0.8514, 0.9709, 0.9072], ["Zr", 0.2025, 0.4255, 0.7079], ["O", 0.778, 0.6451, 0.5851], ["Zr", 0.3506, 0.9323, 0.5258], ["Zr", 0.6061, 0.7573, 0.6012], ["O", 0.3055, 0.7031, 0.9182], ["O", 0.4809, 0.8149, 0.8123], ["O", 0.2375, 0.5265, 0.1601], ["O", 0.654, 0.9107, 0.2062], ["O", 0.2422, 0.1466, 0.2003], ["O", 0.0414, 0.6341, 0.9817], ["O", 0.0668, 0.8736, 0.8804], ["Zr", 0.8663, 0.543, 0.7018], ["Zr", 0.5355, 0.7838, 0.278], ["O", 0.9459, 0.5797, 0.4003], ["O", 0.5708, 0.2869, 0.8326], ["O", 0.7707, 0.0975, 0.4191], ["Zr", 0.6086, 0.585, 0.0974], ["O", 0.9112, 0.8002, 0.0784], ["O", 0.1712, 0.5984, 0.4126], ["O", 0.1443, 0.2637, 0.7835], ["Zr", 0.4103, 0.2392, 0.4902], ["Zr", 0.0432, 0.4309, 0.4652], ["Zr", 0.751, 0.9174, 0.063], ["Zr", 0.8164, 0.9721, 0.5444], ["O", 0.5631, 0.6107, 0.7055], ["O", 0.524, 0.9254, 0.5842], ["Zr", 0.7879, 0.6539, 0.4105], ["O", 0.7119, 0.4652, 0.4394], ["O", 0.2065, 0.6226, 0.7056], ["O", 0.3691, 0.9527, 0.1215], ["O", 0.1296, 0.8976, 0.1708], ["O", 0.8197, 0.2766, 0.2443], ["Zr", 0.5825, 0.3203, 0.9981], ["Zr", 0.3368, 0.5519, 0.4492], ["O", 0.4031, 0.7005, 0.5544], ["O", 0.3382, 0.107, 0.6079], ["O", 0.4746, 0.4418, 0.5243], ["O", 0.0474, 0.3062, 0.1149], ["O", 0.2297, 0.3933, 0.5427], ["O", 0.1281, 0.1118, 0.9757], ["Sr", 0.0792, 0.7637, 0.5367], ["Zr", 0.2147, 0.3375, 0.2202], ["Zr", 0.5616, 0.4463, 0.3421], ["O", 0.4796, 0.1919, 0.0715], ["O", 0.7411, 0.8691, 0.6756], ["O", 0.3528, 0.0195, 0.9], ["O", 0.996, 0.7065, 0.7228], ["O", 0.4017, 0.8564, 0.3515], ["O", 0.5512, 0.2392, 0.6117], ["O", 0.4514, 0.6031, 0.3301], ["O", 0.3547, 0.3693, 0.3441], ["O", 0.8773, 0.8323, 0.4437], ["O", 0.5985, 0.9625, 0.9705], ["Zr", 0.3808, 0.6835, 0.7292], ["Sr", 0.071, 0.6645, 0.2184], ["Sr", 0.6374, 0.1444, 0.2378], ["Zr", 0.7381, 0.2633, 0.5119], ["O", 0.9288, 0.3598, 0.9134], ["O", 0.4784, 0.7196, 0.1084], ["O", 0.9039, 0.529, 0.147], ["O", 0.5823, 0.4032, 0.1801], ["O", 0.3809, 0.4647, 0.7433], ["O", 0.2724, 0.325, 0.0373], ["Zr", 0.1272, 0.6935, 0.8511], ["Sr", 0.7923, 0.2059, 0.8272], ["O", 0.6349, 0.7709, 0.4352], ["Zr", 0.8656, 0.3455, 0.1032], ["O", 0.8947, 0.0384, 0.127], ["Zr", 0.5516, 0.4126, 0.6924], ["Zr", 0.0962, 0.3089, 0.9446], ["O", 0.7047, 0.7283, 0.0277], ["O", 0.9126, 0.3016, 0.4858], ["O", 0.1894, 0.9203, 0.4193], ["O", 0.7227, 0.475, 0.0092]]}, "run_times": ["r²SCAN and HSE06 on the channel in our DFT code, 2 runs (3 to 12 atoms): 8 to 30 s each on 16 vCPUs (AMD EPYC, Intel Xeon).", "melt, quench and vibrations of the glass with PET-MAD, 6 runs (98 atoms): 1,783 to 4,442 s each on 4 vCPUs (AMD EPYC).", "r²SCAN relaxation of the glass in our DFT code, 6 runs (98 atoms): 86 to 854 s each on 16 vCPUs (AMD EPYC).", "levels of the glass in our DFT code, once with HSE06 and twice with dielectric-dependent PBE0, 6 runs (98 atoms): 192 to 297 s each on 16 vCPUs (AMD EPYC, Intel Xeon).", "melt and quench of the film with PET-MAD, 16 runs (124 atoms): 1,060 to 4,736 s each on 4 vCPUs (AMD EPYC, Intel Xeon).", "relaxation of the sheet on the film with PET-MAD and D3, 16 runs (160 atoms): 455 to 1,430 s each on 4 vCPUs (AMD EPYC, Intel Xeon).", "r²SCAN+rVV10 relaxation of the stack in our DFT code, 16 runs (160 atoms): 55 to 274 s each on 16 vCPUs (AMD EPYC, Intel Xeon)."]}